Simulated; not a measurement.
{"formula": "La4Cu2In5", "space_group": "P2/m", "property": "plasma frequency and Fermi velocity", "method": {"name": "r²SCAN", "program": "The DFT code and BoltzTraP2 26.3.1", "known_error": "In our tests on 28 metals, its plasma frequencies missed the measured ones by 13% in the median and were mostly too high, most of all in the magnets Fe and FeSn, at 1.7 and 2.6 times the measured."}, "notes": ["BoltzTraP2 interpolated the bands from 3938 irreducible k-points. The sums over the Fermi surface are at 300 K, without spin–orbit coupling. The plasma frequency is Drude's, unscreened. All electrons are taken to have one mean free path λ, which isn't calculated. Correlations that make electrons heavier are left out."], "structure": {"cell": {"a": 7.845, "b": 3.815, "c": 10.02, "beta": 94.28}, "sites": [["La", "2m", 0.2573, 0, 0.5553], ["La", "2m", 0.3308, 0, 0.133], ["Cu", "2n", 0.441, 0.5, 0.3734], ["In", "1b", 0, 0.5, 0], ["In", "2n", 0.0557, 0.5, 0.3062], ["In", "2n", 0.3109, 0.5, 0.838]], "relaxed_in": "r²SCAN", "starting_structure": "a calculated one from the Alexandria database"}, "values": {"plasma_frequency_eV": 3.23, "rms_fermi_velocity_1e5_m_per_s": 3.66, "resistivity_times_mean_free_path_1e-16_ohm_m2": 18.8, "lowest_plasma_frequency_eV": 2.4, "highest_plasma_frequency_eV": 4.16, "resistivity_times_mean_free_path_along_best_axis_1e-16_ohm_m2": 12.0, "resistivity_times_mean_free_path_along_worst_axis_1e-16_ohm_m2": 31.1}, "ground_state": {"method": "r²SCAN", "program": "dft", "energy_above_hull_meV_per_atom": 108, "magnetic_order": "none"}, "notes_on_the_results": {"notes": ["The plasma frequency is 4.16 eV along b, 2.86 at 5° from [10−1] and 2.40 at 19° from [101], with a root mean square of 3.23. On their own k-mesh, these sums have 0.81 states per eV and atom at the Fermi level.", "The resistivity times λ is 12.0 × 10⁻¹⁶ Ω m² along b, 22.7 at 2° from [10−1] and 31.1 at 12° from [101], with a harmonic mean of 18.8."]}, "run_times": {"this_property": ["r²SCAN single point with band energies, 11 runs (11 atoms, 144 k-points): from 9 s (bands at 74 k-points) to 95 s (bands at 1,441 k-points) on 16 vCPUs, summing to 8.3 min.", "BoltzTraP2, band interpolation and Boltzmann transport, 4 runs (11 atoms, 9 bands): from 3 s (74 irreducible k-points) to 9 s (1,441 irreducible k-points) on 4 vCPUs (AMD EPYC), summing to 18 s.", "BoltzTraP2, band interpolation and Boltzmann transport (11 atoms, 9 bands, 3,938 irreducible k-points): 37 s on 32 vCPUs (AMD EPYC).", "Together these used 2.6 vCPU-hours."]}}